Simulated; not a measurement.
{"formula": "Ho2S3", "space_group": "P2_1/m", "property": "electric field gradients and quadrupole couplings", "method": {"name": "r²SCAN", "program": "our DFT code", "known_error": "In our tests on 74 crystals, 83 quadrupole couplings of various elements lay typically 10% from the measured ones, and within 25% four times in five, though small ones can be far off."}, "notes": ["The gradients are for atoms at rest. Vzz is the tensor's principal value of largest size. A coupling is the size of eQVzz/h, for the isotope's tabulated quadrupole moment Q (Stone, IAEA, INDC(NDS)-0833, 2021). A site's number counts its element's sites in the structure's order.", "Any hyperfine field from the 4f moments of Ho is left out.", "The remaining notes are on the crystal's structure and ground state.", "Ho is calculated as trivalent, with its 4f electrons held in the core, so their moment and levels are left out. Its PAW file is pslibrary's, regenerated with an added f projector that was set by agreement with VASP.", "The gap in r²SCAN is typically 20 to 30% too narrow, by our tests."], "caution": "Some of these results are doubtful; see the notes after them.", "values": {"sites": {"Ho1": {"Vzz_1e21_V_per_m2": null}, "Ho2": {"Vzz_1e21_V_per_m2": null}, "Ho3": {"Vzz_1e21_V_per_m2": null}, "Ho4": {"Vzz_1e21_V_per_m2": null}, "Ho5": {"Vzz_1e21_V_per_m2": null}, "Ho6": {"Vzz_1e21_V_per_m2": null}, "S1": {"Vzz_1e21_V_per_m2": 1.72, "asymmetry": 0.34, "Vzz_axis": "towards a neighbouring Ho", "isotope": "33S", "quadrupole_coupling_size_MHz": 2.89, "highest_NQR_line_MHz": 1.47}, "S2": {"Vzz_1e21_V_per_m2": -2.2, "asymmetry": 0.78, "Vzz_axis": "along b", "isotope": "33S", "quadrupole_coupling_size_MHz": 3.69, "highest_NQR_line_MHz": 2.02}, "S3": {"Vzz_1e21_V_per_m2": 0.93, "asymmetry": 0.04, "Vzz_axis": "at 65° to its shortest bond (to Ho)", "isotope": "33S", "quadrupole_coupling_size_MHz": 1.56, "highest_NQR_line_MHz": 0.78}, "S4": {"Vzz_1e21_V_per_m2": 0.91, "asymmetry": 0.35, "Vzz_axis": "at 49° to its shortest bond (to Ho)", "isotope": "33S", "quadrupole_coupling_size_MHz": 1.52, "highest_NQR_line_MHz": 0.775}, "S5": {"Vzz_1e21_V_per_m2": 2.03, "asymmetry": 0.79, "Vzz_axis": "along b", "isotope": "33S", "quadrupole_coupling_size_MHz": 3.4, "highest_NQR_line_MHz": 1.87}, "S6": {"Vzz_1e21_V_per_m2": -1.09, "asymmetry": 0.18, "Vzz_axis": "towards a neighbouring Ho", "isotope": "33S", "quadrupole_coupling_size_MHz": 1.83, "highest_NQR_line_MHz": 0.918}, "S7": {"Vzz_1e21_V_per_m2": -4.02, "asymmetry": 0.3, "Vzz_axis": "towards a neighbouring Ho", "isotope": "33S", "quadrupole_coupling_size_MHz": 6.75, "highest_NQR_line_MHz": 3.43}, "S8": {"Vzz_1e21_V_per_m2": 1.19, "asymmetry": 0.11, "Vzz_axis": "along c", "isotope": "33S", "quadrupole_coupling_size_MHz": 2.0, "highest_NQR_line_MHz": 1.0}, "S9": {"Vzz_1e21_V_per_m2": -3.26, "asymmetry": 0.45, "Vzz_axis": "at 15° to its shortest bond (to Ho)", "isotope": "33S", "quadrupole_coupling_size_MHz": 5.46, "highest_NQR_line_MHz": 2.82}}}, "structure": {"cell": {"a": 10.125, "b": 3.997, "c": 17.544, "beta": 98.63}, "sites": [["Ho", "2e", 0.0133, 0.25, 0.1009], ["Ho", "2e", 0.3112, 0.25, 0.4798], ["Ho", "2e", 0.3124, 0.25, 0.7794], ["Ho", "2e", 0.3757, 0.25, 0.0699], ["Ho", "2e", 0.67, 0.25, 0.7184], ["Ho", "2e", 0.9513, 0.25, 0.3852], ["S", "2e", 0.1325, 0.25, 0.9687], ["S", "2e", 0.1814, 0.25, 0.3185], ["S", "2e", 0.231, 0.25, 0.6272], ["S", "2e", 0.4479, 0.25, 0.9247], ["S", "2e", 0.4929, 0.25, 0.2321], ["S", "2e", 0.5488, 0.25, 0.5758], ["S", "2e", 0.7896, 0.25, 0.8686], ["S", "2e", 0.8623, 0.25, 0.2177], ["S", "2e", 0.8845, 0.25, 0.5326]], "relaxed_in": "r²SCAN", "starting_structure": "a calculated one from the Materials Project"}, "ground_state": {"method": "r²SCAN", "program": "our DFT code", "energy_above_hull_meV_per_atom": 8, "magnetic_order_without_4f_moments": "none"}, "notes_on_the_results": {"notes": ["In 10²¹ V/m², Vzz comes out as +8.51 (asymmetry 0.54) at Ho1, −6.38 (asymmetry 0.44) at Ho2, +8.79 (asymmetry 0.94) at Ho3, −4.8 (asymmetry 0.07) at Ho4, +6.54 (asymmetry 0.97) at Ho5 and −7.04 (asymmetry 0.17) at Ho6. That isn't given as a value, since the 4f electrons are frozen as a round shell, which leaves out their own gradient.", "By Löwdin's projections, S2's p orbital along the axis of Vzz holds 1.63 electrons, and the two across it 1.59 each on average; S7's p orbital along the axis of Vzz holds 1.65 electrons, and the two across it 1.60 each on average; S9's p orbital along the axis of Vzz holds 1.63 electrons, and the two across it 1.58 each on average. These counts move charge from anions to cations, so they compare only between sites with like neighbours, and to about 0.03 electron. In our tests an imbalance of under 0.2 electron followed the gradient poorly.", "Where the asymmetry is near 1, Vzz's sign and axis say little.", "The remaining notes are on the crystal's structure and ground state.", "The crystal lies 8 meV per atom above another structure of this formula, one built by analogy with a form of Tm₂S₃, in space group Ia-3."]}, "run_times": {"this_property": ["Our DFT code, r²SCAN single point with electric field gradients (30 atoms, 60 k-points): 13 s on 16 vCPUs (AMD EPYC).", "Our DFT code, r²SCAN single point (30 atoms, 60 k-points): 26 s on 16 vCPUs (AMD EPYC).", "Together these used 10 vCPU-minutes."]}}